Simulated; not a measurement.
{"formula": "CaSn3Te4", "space_group": "Cmmm", "property": "effective masses", "method": {"name": "r²SCAN+rVV10 without spin–orbit coupling or phonons, as the bare bands' conductivity masses, averaged over each edge's carriers at 300 K", "program": "The DFT code and BoltzTraP2 26.3.1", "known_error": "In our tests on two lead chalcogenides, of whose gaps spin–orbit coupling takes much, masses without it were about four times the measured ones or more."}, "notes": ["A carrier's mass is the harmonic mean over directions.", "The distance to the next band is the least at one k-point, among the states within 0.1 eV of the edge.", "Coordinates of k are in the reciprocal axes of the conventional cell.", "The remaining notes are on the crystal's structure and ground state.", "With spin–orbit coupling a gap in r²SCAN+rVV10 is usually too narrow, so it needn't be nearer the real one than the gap without."], "caution": "Some of these results are doubtful; see the notes after them.", "values": {"electron_mass_mₑ": 0.15, "electron_masses_by_direction_mₑ": {"along a": 0.11, "along c": 0.15, "along b": 0.25}, "electron_density_of_states_mass_mₑ": 0.27, "effective_density_of_conduction_states_at_300_K_per_cm3": 3.5e+18, "conduction_bottom_at": "zone-boundary point k = (0, 1, 0.5)", "distance_to_the_next_conduction_band_eV": 0.0, "hole_mass_mₑ": 0.048, "hole_masses_by_direction_mₑ": {"along c": 0.035, "along b": 0.053, "along a": 0.067}, "hole_density_of_states_mass_mₑ": 0.048, "effective_density_of_valence_states_at_300_K_per_cm3": 2.7e+17, "valence_top_at": "Γ", "distance_to_the_next_valence_band_eV": 1.65}, "structure": {"cell": {"a": 9.003, "b": 12.719, "c": 4.484}, "sites": [["Ca", "2a", 0, 0, 0], ["Sn", "2b", 0.5, 0, 0], ["Sn", "4f", 0.25, 0.25, 0.5], ["Te", "4h", 0.2488, 0, 0.5], ["Te", "4i", 0, 0.2494, 0]], "relaxed_in": "r²SCAN+rVV10", "starting_structure": "a calculated one from the Alexandria database"}, "ground_state": {"method": "r²SCAN+rVV10", "program": "dft", "energy_above_hull_meV_per_atom": 30, "magnetic_order": "none"}, "notes_on_the_results": {"notes": ["Spin–orbit coupling, which is left out, takes much of HSE06's gap, so the real masses may be far from these, and even several times lighter.", "Spin–orbit coupling may invert these bands, which would make these masses false.", "The remaining notes are on the crystal's structure and ground state.", "In r²SCAN+rVV10, a gap as narrow as this crystal's is often half the real one, or less."]}, "run_times": {"this_property": ["r²SCAN+rVV10 single point with band energies (8 atoms, 96 k-points, bands at 48 k-points): 17 s on 4 vCPUs (AMD EPYC).", "r²SCAN+rVV10 single point with band energies, 5 runs (8 atoms, 96 k-points): from 12 s (bands at 260 k-points) to 15 s (bands at 320 k-points) on 16 vCPUs (AMD EPYC), summing to 68 s.", "BoltzTraP2, band interpolation and Boltzmann transport (8 atoms, 4 bands, 758 irreducible k-points): 26 s on 4 vCPUs (AMD EPYC).", "Together these used 21 vCPU-minutes."]}}